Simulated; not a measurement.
{"formula": "Ba2MgIrO6", "space_group": "Fm-3m", "property": "refractive index and optical absorption", "method": {"name": "r²SCAN by independent particles, moved to HSE06's gap, without excitons, local fields, phonons or spin–orbit coupling", "program": "dft", "known_error": "We have no test on magnets, and in our tests on 54 other crystals with direct gaps over 1.2 eV, it missed the refractive index measured below the gap by 3% on average."}, "notes": ["Spin–orbit coupling, which is left out, may change the gap and this spectrum.", "The onsets share the error of HSE06's gap. In our one test on a magnet of a 4d or 5d metal HSE06's gap was about 2 eV wider than the measured one, and in 44 magnetic insulators of 3d metals it missed by 0.7 eV on average.", "The remaining notes are on the crystal's structure and ground state.", "The magnetic orders were compared without spin–orbit coupling, which is strong on Ir, and can change which is lowest.", "r²SCAN can choose the wrong magnetic order, or give one to a crystal that really has none."], "caution": "Some of these results are doubtful; see the notes after them.", "structure": {"cell": {"a": 8.08}, "sites": [["Ba", "8c", 0.25, 0.25, 0.25], ["Mg", "4a", 0, 0, 0], ["Ir", "4b", 0.5, 0.5, 0.5], ["O", "24e", 0.26, 0, 0]], "relaxed_in": "r²SCAN", "starting_structure": "a calculated one from the Alexandria database"}, "values": {"refractive_index_at_long_wavelengths": 2.46, "electronic_permittivity": 6.07, "refractive_index_at_589_nm": 3.16, "abbe_number": null, "onset_of_direct_absorption_at_1_per_μm_eV": 2.15, "onset_above_band_gap_eV": 0.51, "onset_of_direct_absorption_at_10_per_μm_eV": 2.24, "direct_absorption_at_589_nm_per_μm": 0.91, "efficiency_of_an_ideal_solar_cell_0.5_μm_thick_by_direct_absorption_percent": 17.9}, "ground_state": {"method": "r²SCAN", "program": "dft", "energy_above_hull_meV_per_atom": 0, "magnetic_order": "antiferromagnetic"}, "notes_on_the_results": {"notes": ["Every transition is moved up by 1.14 eV, which makes the least direct gap 1.76 eV, as in HSE06. The band gap in HSE06 is 1.64 eV, and without phonons nothing is absorbed between the two.", "The transition across r²SCAN's least direct gap is weak: its Kane energy 2|p|²/m is 0.02 eV, as a mean over polarisations. That is summed over the 2 transitions within about 0.03 eV of the lowest. The first transition at that point whose mean Kane energy is 1 eV or more lies 1.15 eV higher.", "Direct absorption that is under 1 per μm, but can still matter in a thick piece, begins at the least direct gap of 1.76 eV.", "Some polarisation reaches 1 per μm at 2.01 eV, and at 2.16 eV all of them do, a spread of 0.15 eV. In between, the strongest absorption falls back to 0.96 per μm, at 2.14 eV.", "Up to 9 eV, the mean ε₂, smoothed, has peaks of 9.3 at 2.4 eV, 8.5 at 3.7 eV, 0.54 at 5.5 eV and 3.5 at 7.5 eV.", "Light of 589 nm lies above the direct gap, so the index there is the real part of a complex one, which we haven't tested and which can change fast with the wavelength. The mean index doesn't rise from 656 nm to 486, where it is 2.87 and 1.93, so it has no Abbe number.", "Sunlight (AM1.5G) offers 24.4 mA/cm² above the band gap of 1.64 eV, of which a film 500 nm thick on a mirror, with no reflection at its front, absorbs 14.6 by direct transitions. With only the radiative loss of a perfect absorber with that gap, a film's efficiency would be 17.9%. That is as uncertain as the absorption near the edge.", "The shift exceeds the gap that it corrects, so the strength of the absorption near the edge is uncertain. Where that absorption is strong, the index is uncertain too, even at long wavelengths. In a magnet one shift for all transitions is crude, and those within an ion's own shell, which colour many such crystals, are missing. Its magnetic order, with its orbitals, has less symmetry than the given structure, and so adds to any difference between polarisations. Domains, or warmth, would average that part out. If p, d or f levels of Ir form a band edge, spin–orbit coupling mixes them, which can brighten a weak or forbidden transition, though not one that parity forbids, and can shrink the spread between polarisations.", "The order of its spins splits polarisations that the given structure makes alike, so the spread of the onsets is unsure, and the birefringence may owe something to that order.", "HSE06 can hold up moments and open a false gap in a compound of a 4d or 5d metal that is really a metal, as many ruthenates and molybdates are.", "The remaining notes are on the crystal's structure and ground state.", "Without a U, the gap in r²SCAN of a compound with moments on an open d shell can be several times too narrow."]}, "run_times": {"this_property": ["HSE06 single point (20 atoms, 32 k-points, spin-polarised): 25 s on 16 vCPUs (AMD EPYC).", "r²SCAN single point with independent-particle optics, 2 runs (20 atoms, 150 k-points, spin-polarised): 21 s (1 k-point for the optics, 56 empty bands) and 8.8 min (88 empty bands) on 16 vCPUs.", "Together these used 2.5 vCPU-hours."]}}